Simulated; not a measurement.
{"formula": "Rh2Zn3Ga2", "space_group": "C2/m", "property": "optical response and colour of a metal", "method": {"name": "r²SCAN", "program": "dft", "known_error": "In our tests on 21 metals, its reflectance near 633 nm missed the measured one by 4 percentage points in the median, but by 19 to 28 in copper, TiN and AuAl₂, and in an earlier test by 38 in VN."}, "notes": ["The spectrum is that of independent particles, without local fields or spin–orbit coupling. The free electrons' damping isn't calculated, but taken as 0.1 eV. The transitions between bands are smeared by 0.1 eV, and their lifetimes, which would smooth peaks and dips, are left out.", "A reflectance is a flat surface's at normal incidence, and the colour is that of its mirror reflection in daylight. They and ε are means over polarisations. The film is free-standing and has that mean ε, and the sunlight is AM1.5G. The sphere is far smaller than the wavelength, and a value for a range is a mean over photon energy. The dip is the lowest clear local minimum from 390 to 750 nm, and its place is only rough.", "The lowest plasmon is taken as the first energy at which ε₁ rises through zero with an ε₂ under 2, or under 5 if that zero is sharp. The strongest peak of energy loss can lie far higher. Over 8 eV ε₁ often grazes zero, so the plasmon can be many eV wide, and another zero could have counted. Its energy hasn't been tested against measurement."], "values": {"unscreened_plasma_energy_of_free_electrons_eV": 4.37, "least_unscreened_plasma_energy_over_polarisations_eV": 3.31, "polarisation_of_plasmon_and_onset": "in the direction in which the crystal conducts best", "lowest_plasmon_eV": 15.91, "interband_onset_eV": null, "reflectance_percent": {"450 nm": 48, "550 nm": 46, "633 nm": 45, "650 nm": 45}, "permittivity_at_633_nm": {"ε1": 6.3, "ε2": 16}, "dip_in_reflectance": {"wavelength_nm": 660, "reflectance_percent": 45}, "interband_ε2": {"0.5 eV": 20, "0.75 eV": 34, "1 eV": 29, "1.25 eV": 27, "1.5 eV": 20, "2 eV": 16, "3 eV": 18, "5 eV": 13}, "colour_CIELAB": {"L*": 73, "a*": 1, "b*": -2, "C*": 2}, "sunlight_absorbed_by_an_opaque_piece_percent": 47, "daylight_through_a_10_nm_film_percent": 27, "width_of_hyperbolic_range_eV": 0.0, "absorption_of_a_small_sphere_in_water_um2_per_um3": {"400 to 700 nm": 12, "700 to 1350 nm": 5.8}, "mean_interband_ε2_from_800_to_2500_nm": 28}, "structure": {"cell": {"a": 8.826, "b": 3.528, "c": 6.204, "beta": 94.36}, "sites": [["Rh", "4i", 0.4174, 0, 0.2812], ["Zn", "2a", 0, 0, 0], ["Zn", "4i", 0.2915, 0, 0.8636], ["Ga", "4i", 0.1339, 0, 0.4251]], "relaxed_in": "r²SCAN", "starting_structure": "a calculated one from the Alexandria database"}, "ground_state": {"method": "r²SCAN", "program": "dft", "energy_above_hull_meV_per_atom": 37, "magnetic_order": "none"}, "notes_on_the_results": {"notes": ["The free electrons' plasma energy is 4.37 eV (5.2 along b, 4.5 at 29° from a and 3.3 at 33° from c). The plasmon is given for light polarised in the direction in which the crystal conducts best. That polarisation's ε₁ first rises through zero at 1.78 eV, but with an ε₂ of 15 that is too damped to count as a plasmon. The lowest zero that is sharp, or has little loss, is the plasmon at 15.91 eV.", "Up to 8 eV, the mean ε₂ of the transitions between bands has a local peak of 33 at 0.8 eV. For light polarised in the direction in which the crystal conducts best, the ε₂ of the transitions between bands is already over 1 at 0.3 eV, the lowest energy that is looked at, so no onset is given. A clear window, in which it stays under 1 just above the plasmon, is looked for only where the plasmon lies under 5 eV.", "At 633 nm, depending on the polarisation, the reflectance runs from 43 to 48%, a contrast of 5 points.", "The absorption of a small sphere of it in water has no strong, clear peak between 0.5 and 5 eV, but rises to 43 μm² per μm³ by 5 eV. The sphere's plasmon needs ε₁ near −3.5 and a small ε₂.", "From 3.26 eV to 4.94 eV, ε₁ is negative for one polarisation and positive for another, and that is the widest of several such stretches. But to count as hyperbolic it has to be larger in size than ε₂ in both, and no such range is 0.05 eV wide. Within that stretch it comes nearest at 4.36 eV, where ε is −2.8 + 12i along b and 5.5 + 12i at 47° from c."]}, "run_times": {"this_property": ["r²SCAN single point with independent-particle optics (7 atoms, 576 k-points, 90 bands, k·p interpolation between the k-points): 66 s on 4 vCPUs (AMD EPYC)."]}}